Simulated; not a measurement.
{"formula": "Si", "space_group": "Fd-3m", "property": "point defect", "of": {"defect": "interstitial Cu"}, "method": {"name": "r²SCAN supercell at one k-point, searched from several starting structures in PBEsol, corrected for its size, and set against HSE06's band edges, with the energies of the states that are stable or nearly so from a larger supercell of 128 atoms", "program": "VASP 6.6.1, with our DFT code for the band edges and the permittivity, and pydefect 0.10.1 for the correction", "known_error": "This sort of defect wasn't checked systematically, but donors' levels deeper than 0.1 eV were 0.4 eV from measured ones on average, and anion vacancies' 0.6 eV; formation energies were 0.5 eV off for Schottky and Frenkel pairs, nearly all in halides, and a like calculation of neutral oxygen vacancies was 0.8 eV off; those tests had no larger supercell."}, "notes": ["Charges from +3 to −1 were calculated, in a supercell of 54 atoms whose images lie 11.5 Å apart. There, at one mean-value k-point, away from Γ, VASP relaxed eight defect structures with PBEsol, and then, with r²SCAN, the best at each charge that the defect held. A relaxation stops, often at its first step in the second functional, once it is predicted to gain under 4 meV more in the first or 8 meV in the second, and that gain is counted. One that runs out of steps may have up to 50 meV left. The size correction (after Kumagai and Oba) uses a static permittivity of 11.7.", "Where Cu has a partly filled d or f shell, its levels are less sure, since r²SCAN misplaces such a shell."], "caution": "Some of these results are doubtful; see the notes after them.", "values": {"host_band_gap_eV": 1.15, "stable_charges": [1, 0], "transition_levels": [{"charges": "+1/0", "above_valence_band_eV": 1.05, "below_conduction_band_eV": 0.1, "kind": "probably a shallow donor"}], "formation_energy_with_fermi_level_at_valence_band_top_eV": {"+1": 0.96, "0": 2.0}, "formation_energy_with_fermi_level_in_mid_gap_eV": 1.53, "growth_for_these_energies": {"favours_the_defect": "most", "chemical_potentials_from_elements_at_0_K_eV": {"Cu": -0.1}, "in_equilibrium_with": ["solid Cu₄Si from our own calculations"]}, "unpaired_electrons": {"+1": 0, "0": 1}}, "measured": ["Measured on Si (Fd-3m): defect level below the conduction band 0.15 eV (for Cu, donor, interstitial Cu)."], "structure": {"origin_choice": 2, "cell": {"a": 5.444}, "sites": [["Si", "8a", 0.125, 0.125, 0.125]], "relaxed_in": "r²SCAN", "starting_structure": "a measured one from the Crystallography Open Database"}, "ground_state": {"method": "r²SCAN", "program": "our DFT code", "energy_above_hull_meV_per_atom": 0, "magnetic_order": "none"}, "notes_on_the_results": {"notes": ["Aligned by the mean electrostatic potential, HSE06's valence-band top lies 0.27 eV below r²SCAN's, and its conduction-band bottom 0.09 eV above r²SCAN's, whose gap is 0.79 eV with the supercell's settings. Unless it is said below, a deep level stays put while those edges move, so its depth changes by that edge's shift.", "With r²SCAN, VASP also relaxed the states that are stable or nearly so in a larger supercell, of 128 atoms whose images lie 15.4 Å apart, and corrected them likewise. That changed their energies by −0.01 eV at +1, −0.02 eV at 0 and −0.12 eV at −1. The results include those changes, while the structures and any other state's energy are the first cell's. Counting from the valence-band top, the first cell alone gave (+1/0) at 1.06 eV.", "At a charge of 0 the electron has a wide orbital made of the band's own states, so that electron's energy is counted from the conduction-band bottom, and moves with it from r²SCAN to HSE06.", "At a charge of +1, it has 10 Si at 2.42 to 2.76 Å. At a charge of 0, with one unpaired electron and 31% of the atoms' spin on one Cu, it has 10 Si at 2.41 to 2.75 Å.", "From its element at 0 K, whatever else that would form, it costs 0.10 eV less.", "With the Fermi level at the valence-band top, the formation energy is 3.34 eV at a charge of −1. By these runs that charge is never stable, and in a larger cell the defect may not keep it.", "The level (+1/0) is probably shallow, since nearly all of its depth is the correction for the cell's size. Each charge's spin was chosen in PBEsol, at a k-point that splits degenerate levels, so a higher one may be the true one. Only the nearest neighbours are listed, so longer bonds may be left out.", "The remaining notes are on the crystal's structure and ground state.", "At its size, the gap in r²SCAN is typically 20 to 40% too narrow, by our tests, and can be under half the real one."]}, "run_times": {"this_property": ["Our DFT code, r²SCAN single point (2 atoms, 6×6×6 k-mesh): 5 s on 4 vCPUs (Intel Xeon).", "Our DFT code, HSE06 single point with band energies (2 atoms, 7×7×7 k-mesh, bands at 3 k-points): 4 s on 16 vCPUs (Intel Xeon).", "Our DFT code, r²SCAN single point with band energies (2 atoms, 432 k-points, bands at 4 k-points): 5 s on 4 vCPUs (Intel Xeon).", "Our DFT code, r²SCAN DFPT Γ-point phonons, permittivity and Born charges with their ground state (2 atoms, 7×7×7 k-mesh, 12×12×12 k-mesh for the density and further k-points of its own for the field's response): 14 s on 4 vCPUs (Intel Xeon).", "pydefect, finite-size charge corrections, 11 runs: 2 to 3 s each on 4 vCPUs (AMD EPYC), summing to 25 s.", "Its runs, timed or not, include those on the perfect crystal, and any on an element, but not those behind its hull of competing phases."]}}